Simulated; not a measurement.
{"series": "Zn on Be's site in BeO, at each charge, as a scatterer of heat", "what_changes": "the charge", "about": "These values are gathered from the members' own records, and the series may have further members that aren't given here. A pair of members is compared in the methods that have both. The methods disagree on it if two put it in opposite orders, each by more than any stated margin, and it's otherwise too close to tell if one is within that margin. Signs are counted likewise. A percentage is null where the mean size is within the margin. Agreement between methods doesn't show that they're right.", "quantities": [{"quantity": "the thermal resistivity that 1e20 defects per cm³ add at 300 K, in m K/kW", "methods_and_checks": ["Each value is from VASP's force constants in that method, our T-matrix for one defect, and phono3py's Boltzmann equation, with our own sum over the three lowest branches. HSE06 and PBEsol take part of their force constants from r²SCAN, so the three aren't independent. Scattering by free carriers is left out, and for dopants that give them the measured added resistivity is typically four times r²SCAN's. For other impurities r²SCAN's is typically off by a factor of 1.6, either way. Both missed our pass mark of 1.5. Defects nearly always lower the conductivity, so the tally of signs says little here."], "members": [{"member": "a charge of 0", "r²SCAN": 3.17, "HSE06": 3.03, "PBEsol": 2.98}, {"member": "a charge of −2", "r²SCAN": 7.59, "HSE06": 7.09, "PBEsol": 7.43}], "agreement": {"all methods": {"on_each_member's_sign": {"agree": 2, "disagree": 0}, "on_each_pair's_order": {"agree": 1, "disagree": 0}}, "HSE06 against r²SCAN": {"on_each_member's_sign": {"agree": 2, "disagree": 0}, "on_each_pair's_order": {"agree": 1, "disagree": 0}, "mean_difference": -0.32, "mean_absolute_difference_as_percent_of_the_mean_size": 5.9, "mean_absolute_difference_in_changes_between_members_as_percent_of_their_mean_size": 8.1}, "PBEsol against r²SCAN": {"on_each_member's_sign": {"agree": 2, "disagree": 0}, "on_each_pair's_order": {"agree": 1, "disagree": 0}, "mean_difference": -0.175, "mean_absolute_difference_as_percent_of_the_mean_size": 3.3, "mean_absolute_difference_in_changes_between_members_as_percent_of_their_mean_size": 0.7}}}, {"quantity": "the fall in the conductivity, as a mean over directions, at 300 K with 1e20 defects per cm³, in per cent", "methods_and_checks": ["Each value is from VASP's force constants in that method, our T-matrix for one defect, and phono3py's Boltzmann equation, with our own sum over the three lowest branches. HSE06 and PBEsol take part of their force constants from r²SCAN, so the three aren't independent. Scattering by free carriers is left out, and for dopants that give them the measured added resistivity is typically four times r²SCAN's. For other impurities r²SCAN's is typically off by a factor of 1.6, either way. Both missed our pass mark of 1.5. Defects nearly always lower the conductivity, so the tally of signs says little here."], "members": [{"member": "a charge of 0", "r²SCAN": 52.4, "HSE06": 53.3, "PBEsol": 52.2}, {"member": "a charge of −2", "r²SCAN": 72.5, "HSE06": 72.8, "PBEsol": 73.1}], "agreement": {"margin": 1.0, "all methods": {"on_each_member's_sign": {"agree": 2, "disagree": 0}, "on_each_pair's_order": {"agree": 1, "disagree": 0}}, "HSE06 against r²SCAN": {"on_each_member's_sign": {"agree": 2, "disagree": 0}, "on_each_pair's_order": {"agree": 1, "disagree": 0}, "mean_difference": 0.6, "mean_absolute_difference_as_percent_of_the_mean_size": 1.0, "mean_absolute_difference_in_changes_between_members_as_percent_of_their_mean_size": 3.0}, "PBEsol against r²SCAN": {"on_each_member's_sign": {"agree": 2, "disagree": 0}, "on_each_pair's_order": {"agree": 1, "disagree": 0}, "mean_difference": 0.2, "mean_absolute_difference_as_percent_of_the_mean_size": 0.6, "mean_absolute_difference_in_changes_between_members_as_percent_of_their_mean_size": 4.0}}}, {"quantity": "the guest's mean stiffness against being moved alone, as a change in per cent from that of the atom that it replaces", "methods_and_checks": ["Each value is from VASP's force constants in that method, our T-matrix for one defect, and phono3py's Boltzmann equation, with our own sum over the three lowest branches. HSE06 and PBEsol take part of their force constants from r²SCAN, so the three aren't independent. Scattering by free carriers is left out, and for dopants that give them the measured added resistivity is typically four times r²SCAN's. For other impurities r²SCAN's is typically off by a factor of 1.6, either way. Both missed our pass mark of 1.5."], "members": [{"member": "a charge of 0", "r²SCAN": 21.0, "HSE06": 13.0, "PBEsol": 10.0}, {"member": "a charge of −2", "r²SCAN": -16.0, "HSE06": -19.0, "PBEsol": -24.0}], "agreement": {"margin": 2.0, "all methods": {"on_each_member's_sign": {"agree": 2, "disagree": 0}, "on_each_pair's_order": {"agree": 1, "disagree": 0}}, "HSE06 against r²SCAN": {"on_each_member's_sign": {"agree": 2, "disagree": 0}, "on_each_pair's_order": {"agree": 1, "disagree": 0}, "mean_difference": -5.5, "mean_absolute_difference_as_percent_of_the_mean_size": 29.7, "mean_absolute_difference_in_changes_between_members_as_percent_of_their_mean_size": 13.5}, "PBEsol against r²SCAN": {"on_each_member's_sign": {"agree": 2, "disagree": 0}, "on_each_pair's_order": {"agree": 1, "disagree": 0}, "mean_difference": -9.5, "mean_absolute_difference_as_percent_of_the_mean_size": 51.4, "mean_absolute_difference_in_changes_between_members_as_percent_of_their_mean_size": 8.1}}}]}